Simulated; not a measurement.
{"formula": "Sr2Au3Al4Ge", "space_group": "P-4m2", "property": "Mössbauer parameters", "of": {"nucleus": "197Au"}, "method": {"name": "r²SCAN", "program": "dft", "known_error": "Those of linear gold(I) were 11 to 38% too small, and those of square-planar gold(III) up to 1.9 mm/s off, most of all where the measured one is near zero."}, "notes": ["Spin–orbit coupling is left out, which can move the gradients at and beside Au. In our tests it moved some heavy elements' by next to nothing, and Bi's in Bi₂Se₃ by over half.", "The line was fitted to shifts from −1.47 to +2.45 mm/s, so one outside that range may be further off."], "caution": "Some of these results are doubtful; see the notes after them.", "values": {"sites": {"Au1": {"isomer_shift_mm_per_s": null, "quadrupole_splitting_mm_per_s": -1.62, "Vzz_1e21_V_per_m2": -15.2, "asymmetry": 0, "Vzz_axis": "along c"}, "Au2": {"isomer_shift_mm_per_s": null, "quadrupole_splitting_mm_per_s": 0.16, "Vzz_1e21_V_per_m2": 1.55, "asymmetry": 0.01, "Vzz_axis": "at right angles to c"}}}, "structure": {"cell": {"a": 4.464, "c": 10.624}, "sites": [["Sr", "2g", 0, 0.5, 0.2479], ["Au", "1a", 0, 0, 0], ["Au", "2g", 0, 0.5, 0.6276], ["Al", "1c", 0.5, 0.5, 0.5], ["Al", "1d", 0, 0, 0.5], ["Al", "2g", 0, 0.5, 0.8675], ["Ge", "1b", 0.5, 0.5, 0]], "relaxed_in": "r²SCAN", "starting_structure": "a calculated one from the Alexandria database"}, "ground_state": {"method": "r²SCAN", "program": "dft", "energy_above_hull_meV_per_atom": 37, "magnetic_order": "none"}, "notes_on_the_results": {"notes": ["The parameters are for atoms at rest. Velocities are for the γ ray of 77.3 keV. The splitting has the sign of eQVzz, for the ground level's tabulated quadrupole moment Q of +547 mb (Stone, IAEA, INDC(NDS)-0833, 2021). A site's number counts its element's sites in the structure's order.", "At Au1 the isomer shift comes out as +4.77 mm/s.", "At Au1, a coarser mesh of k-points changes the quadrupole splitting by 0.08 mm/s.", "At Au2 the isomer shift comes out as +5.48 mm/s.", "At Au2, a coarser mesh of k-points changes the quadrupole splitting by 0.03 mm/s.", "By Löwdin's projections in the DFT code, Au1's d orbitals hold 9.60 electrons, and dxy + dx²−y² − (dxz + dyz)/2 − dz² is 0.00, with z along the axis of Vzz; Au2's d orbitals hold 9.55 electrons, and dxy + dx²−y² − (dxz + dyz)/2 − dz² is 0.00, with z along the axis of Vzz. These counts move charge from anions to cations, so they compare only between sites with like neighbours, and to about 0.03 electron. A positive imbalance makes Vzz more positive, but uneven p orbitals, which aren't counted, often outweigh it.", "The isomer shift is against a source in Pt, from the density at the nucleus by a straight line that is fitted to the measured shifts of 12 sites. It misses those by nearly a fifth of their range, so the shift isn't given as a value."]}, "run_times": {"this_property": ["r²SCAN single point with electric field gradients (10 atoms, 1,960 k-points): 1.7 min on 4 vCPUs (Intel Xeon).", "r²SCAN single point with electric field gradients on a coarser k-mesh as a check (10 atoms, 864 k-points): 43 s on 4 vCPUs (Intel Xeon).", "r²SCAN single point (10 atoms, 432 k-points): 34 s on 4 vCPUs (AMD EPYC).", "Together these used 12 vCPU-minutes."]}}